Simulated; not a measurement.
{"formula": "C18H12Cl2MnN6", "space_group": "P-1", "property": "relaxed structure and formation energy", "method": {"name": "r²SCAN+rVV10", "program": "dft", "known_error": "On molecular and organic crystals with hydrogen in our tests, none with a Hubbard U, it put 14 formation energies 0.1 eV per atom below their measured enthalpies, and made volumes 5% too small, on average. Its competing phases and elements may have used any of our builds. Put on one zero, their energies agreed within 0.13 meV per atom in nine of ten, but about one magnetic run in fifty ended in another state."}, "notes": ["DFT took every step of the relaxation. No distortion of lower symmetry was looked for, except any that an order of spins or orbitals brings, so the crystal may be unstable against one.", "The hull is built from a list of measured and predicted phases of these elements, in the same method. Most of those were relaxed by a learned potential and then loosely by DFT, which in a few left the potential's cell as it was.", "In our tests the cohesive energies of 22 transition metals missed by 0.4 eV per atom on average, and a compound carries its elements' errors in proportion.", "The formation energy leaves out zero-point energy, which matters with so much hydrogen.", "The cohesive energy is relative to free atoms, and not to free molecules.", "An organic compound can lie far above the hull and still keep, since its bonds change only over high barriers.", "The groups are judged by their atoms' distances, and leave out bonds to metals.", "A label such as C1 counts that element's sites, in the structure's order.", "The formation energy is relative to antiferromagnetic δ-Mn (lower in r²SCAN+rVV10 than its usual form), graphite, N₂ molecules, H₂ molecules and Cl₂ molecules.", "Our list of phases has no other structure of this formula, so none was compared.", "Without a U, the gap in r²SCAN+rVV10 of a compound with moments on an open d shell can be several times too narrow.", "r²SCAN+rVV10 can choose the wrong magnetic order, or give one to a crystal that really has none."], "structure": {"cell": {"a": 8.647, "b": 10.471, "c": 10.646, "alpha": 66.05, "beta": 77.95, "gamma": 82.93}, "sites": [["Mn", "2i", 0.1109, 0.406, 0.2096], ["C", "2i", 0.0508, 0.725, 0.1428], ["C", "2i", 0.075, 0.8641, 0.1096], ["C", "2i", 0.0859, 0.8581, 0.7451], ["C", "2i", 0.1058, 0.3359, 0.7963], ["C", "2i", 0.1983, 0.8638, 0.3853], ["C", "2i", 0.2031, 0.7225, 0.412], ["C", "2i", 0.215, 0.943, 0.6975], ["C", "2i", 0.2244, 0.9155, 0.0447], ["C", "2i", 0.2433, 0.6731, 0.7207], ["C", "2i", 0.2459, 0.5281, 0.733], ["C", "2i", 0.3116, 0.6851, 0.0576], ["C", "2i", 0.3444, 0.8246, 0.0176], ["C", "2i", 0.336, 0.9371, 0.3195], ["C", "2i", 0.3456, 0.6596, 0.3751], ["C", "2i", 0.3633, 0.8866, 0.6618], ["C", "2i", 0.369, 0.3289, 0.7235], ["C", "2i", 0.3794, 0.7485, 0.6756], ["C", "2i", 0.4791, 0.7408, 0.3135], ["N", "2i", 0.0986, 0.7266, 0.7543], ["N", "2i", 0.1051, 0.4712, 0.7727], ["N", "2i", 0.1682, 0.6358, 0.1184], ["N", "2i", 0.2343, 0.2597, 0.7723], ["N", "2i", 0.3802, 0.4619, 0.7059], ["N", "2i", 0.4749, 0.878, 0.2847], ["H", "2i", 0.0235, 0.0705, 0.8661], ["H", "2i", 0.0328, 0.1055, 0.2227], ["H", "2i", 0.0894, 0.9161, 0.415], ["H", "2i", 0.097, 0.6631, 0.4607], ["H", "2i", 0.2018, 0.0506, 0.6883], ["H", "2i", 0.2466, 0.0247, 0.0144], ["H", "2i", 0.3335, 0.0492, 0.2928], ["H", "2i", 0.3543, 0.5499, 0.3928], ["H", "2i", 0.4038, 0.611, 0.0397], ["H", "2i", 0.4624, 0.8593, 0.9658], ["H", "2i", 0.465, 0.9507, 0.6244], ["H", "2i", 0.4935, 0.7004, 0.6504], ["Cl", "2i", 0.1961, 0.3165, 0.4248], ["Cl", "2i", 0.2782, 0.3149, 0.0624]], "relaxed_in": "r²SCAN+rVV10", "before_relaxation": {"source": "a measured one from the Crystallography Open Database", "space_group": "P-1", "cell": {"a": 8.825, "b": 10.554, "c": 10.963, "alpha": 66.57, "beta": 75.81, "gamma": 82.87}, "sites": [["Mn", "2i", 0.1131, 0.4035, 0.2098], ["C", "2i", 0.0526, 0.7239, 0.1442], ["C", "2i", 0.0755, 0.8612, 0.108], ["C", "2i", 0.0913, 0.8594, 0.7381], ["C", "2i", 0.1042, 0.3383, 0.7957], ["C", "2i", 0.2074, 0.8662, 0.3781], ["C", "2i", 0.2098, 0.7279, 0.4058], ["C", "2i", 0.2193, 0.9417, 0.6934], ["C", "2i", 0.2251, 0.9128, 0.0433], ["C", "2i", 0.2419, 0.6748, 0.714], ["C", "2i", 0.2437, 0.5299, 0.7279], ["C", "2i", 0.3123, 0.6852, 0.0613], ["C", "2i", 0.3438, 0.8223, 0.0196], ["C", "2i", 0.3452, 0.9377, 0.313], ["C", "2i", 0.349, 0.6626, 0.3722], ["C", "2i", 0.3649, 0.8834, 0.6583], ["C", "2i", 0.3659, 0.3312, 0.7218], ["C", "2i", 0.3782, 0.7477, 0.6704], ["C", "2i", 0.4833, 0.7407, 0.3123], ["N", "2i", 0.0996, 0.7292, 0.7469], ["N", "2i", 0.1037, 0.4724, 0.7698], ["N", "2i", 0.169, 0.6343, 0.1225], ["N", "2i", 0.231, 0.2614, 0.7713], ["N", "2i", 0.3768, 0.4645, 0.7009], ["N", "2i", 0.4828, 0.8769, 0.2798], ["H", "2i", 0.0091, 0.0794, 0.8734], ["H", "2i", 0.0086, 0.1023, 0.2359], ["H", "2i", 0.113, 0.9128, 0.4028], ["H", "2i", 0.1164, 0.6774, 0.4479], ["H", "2i", 0.2081, 0.0348, 0.6869], ["H", "2i", 0.2443, 0.0077, 0.0165], ["H", "2i", 0.3416, 0.0345, 0.2909], ["H", "2i", 0.3537, 0.5668, 0.3893], ["H", "2i", 0.3959, 0.6235, 0.0459], ["H", "2i", 0.4465, 0.8543, 0.9749], ["H", "2i", 0.4555, 0.9373, 0.6259], ["H", "2i", 0.4774, 0.7055, 0.6497], ["Cl", "2i", 0.1931, 0.3162, 0.4182], ["Cl", "2i", 0.2717, 0.3202, 0.0519]]}}, "values": {"formation_energy_eV_per_atom": -0.089, "energy_above_hull_meV_per_atom": 221, "cohesive_energy_eV_per_atom": 5.26, "band_gap_eV": 1.11, "gap_is_direct": true, "least_direct_gap_eV": 1.11, "density_g_per_cm3": 1.69, "volume_Å3_per_atom": 11.03, "magnetic_order": "antiferromagnetic", "kind_of_order_is_decided_in_this_method": true, "net_moment_μB_per_formula_unit": 0.0, "covalent_groups_of_non_metals_per_formula_unit": {"C18H12N6": 1}, "dimensions_of_bonding": 0, "is_polar": false, "nearest_neighbours_Å": {"C–H": 1.08, "C–N": 1.32, "Mn–N": 2.15, "Mn–Cl": 2.32}, "neighbours": {"Mn": "3 N (1 at 2.15, 1 at 2.27 and 1 at 2.29 Å) and 2 Cl at 2.32 and 2.34 Å [distorted MnN₃Cl₂ square pyramid]", "C1, C9 and C18": "1 N at 1.34 to 1.35 Å and 2 C at 1.38 to 1.48 Å", "C2, C5, C6, C7, C8, C12, C14, C15 and C17": "1 H at 1.08 to 1.09 Å and 2 C at 1.38 to 1.40 Å (C–C–C 118 to 120°)", "C3, C11 and C13": "1 H at 1.09 Å, 1 N at 1.33 Å and 1 C at 1.39 Å (N–C–C 123 to 124°)", "C4, C10 and C16": "2 N at 1.32 to 1.34 Å and 1 C at 1.47 to 1.48 Å", "N1, N2 and N3": "2 C at 1.33 to 1.35 Å (116 to 118° apart) and 1 Mn at 2.15 to 2.29 Å", "N4, N5 and N6": "2 C at 1.32 to 1.34 Å (115 to 117° apart)", "H1, H2, H3, H4, H5, H6, H7, H8, H9, H10, H11 and H12": "1 C at 1.08 to 1.09 Å", "Cl1 and Cl2": "1 Mn at 2.32 to 2.34 Å"}, "lowest_mixture_of_other_formulas": [{"formula": "C", "share_of_atoms": 0.423}, {"formula": "Mn(NH3)2Cl2", "space_group": "C2/m", "share_of_atoms": 0.282, "formation_energy_eV_per_atom": -0.808, "structure_is_from": "the Materials Project"}, {"formula": "C3H6N6", "space_group": "P2_1/c", "share_of_atoms": 0.192, "formation_energy_eV_per_atom": -0.23}, {"formula": "NH3", "space_group": "P2_13", "share_of_atoms": 0.103, "formation_energy_eV_per_atom": -0.365, "structure_is_from": "the Materials Project"}], "energy_above_that_mixture_meV_per_atom": 221}, "measured": ["Measured at 200 K: a = 8.825 Å, b = 10.554 Å, c = 10.963 Å, α = 66.57°, β = 75.81° and γ = 82.87° (Ha, Acta Crystallographica E, 2010; COD 2225391). The relaxed volume is 5.2% smaller. In the measured cell, the relaxed fractional coordinates put every atom but H within 0.13 Å of its measured place, and every H within 0.23 Å. A measured place of H is often rough, above all where it was found with X-rays, which hardly see H and put it too near the atom that it is bonded to."], "notes_on_the_results": {"notes": ["Its volume ends 5% smaller than in the measured structure from which it began. The calculation leaves out thermal and zero-point expansion.", "The strongest bonds, judged by their lengths, form separate MnC₁₈N₆H₁₂Cl₂ groups, and the shortest contact between those is H–H at 2.11 Å. Between atoms other than H it is C–C at 3.19 Å.", "Started from a learned potential's guess instead, DFT ends with 78 of the 78 atoms over 0.15 Å from the places that are given, by up to 0.64 Å for H, in a cell that is strained by up to 9%, and with other spins. That is 688 meV higher for all 78 atoms together, though on another k-mesh.", "The band gap is direct, at the zone-boundary point k = (0, 0, 0.5). The valence bands are as high at the zone-boundary point k = (0.5, 0, 0), to within 0.01 eV. Here k is in the reciprocal axes of the conventional cell."]}, "run_times": {"relaxation_and_ground_state": ["The learned potential PET-OMat, first guess at the structure, which DFT may not use (78 atoms): 39 s on 4 vCPUs (AMD EPYC).", "r²SCAN+rVV10 single point, 46 runs: from 11 s (78 atoms, 8 k-points, spin-polarised, light settings) to 1.8 min (156 atoms, 12 k-points, spin-polarised, light settings) on 16 vCPUs, summing to 27 min.", "r²SCAN+rVV10 relaxation, 10 runs (spin-polarised): from 36 s (78 atoms, 36 k-points, 3 steps) to 4.1 min (156 atoms, 32 k-points, 2 steps) on 16 vCPUs, summing to 19 min.", "r²SCAN+rVV10 single point with band energies, 2 runs (78 atoms, 60 k-points, spin-polarised): 2.9 min (bands at 67 k-points) and 5.1 min (bands at 84 k-points) on 16 vCPUs.", "Together these used 14 vCPU-hours."]}}